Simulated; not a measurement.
{"formula": "Pd4Au", "space_group": "Immm", "property": "plasma frequency and Fermi velocity", "method": {"name": "r²SCAN", "program": "The DFT code and BoltzTraP2 26.3.1", "known_error": "In our tests on 28 metals, its plasma frequencies missed the measured ones by 13% in the median and were mostly too high, most of all in the magnets Fe and FeSn, at 1.7 and 2.6 times the measured."}, "notes": ["BoltzTraP2 interpolated the bands from 2886 irreducible k-points. The sums over the Fermi surface are at 300 K, without spin–orbit coupling. The plasma frequency is Drude's, unscreened. All electrons are taken to have one mean free path λ, which isn't calculated. Correlations that make electrons heavier are left out.", "These are the figures of the magnetic order that is given, and can change much with that order."], "caution": "The crystal's structure or ground state is in some doubt; see the notes after the results.", "structure": {"cell": {"a": 2.804, "b": 3.929, "c": 14.032}, "sites": [["Pd", "4i", 0, 0, 0.2016], ["Pd", "4i", 0, 0, 0.3973], ["Au", "2a", 0, 0, 0]], "relaxed_in": "r²SCAN", "starting_structure": "a calculated one from the Alexandria database"}, "values": {"plasma_frequency_eV": 5.45, "rms_fermi_velocity_1e5_m_per_s": 3.69, "resistivity_times_mean_free_path_1e-16_ohm_m2": 8.67, "lowest_plasma_frequency_eV": 5.16, "highest_plasma_frequency_eV": 5.87, "resistivity_times_mean_free_path_along_best_axis_1e-16_ohm_m2": 7.05, "resistivity_times_mean_free_path_along_worst_axis_1e-16_ohm_m2": 10.1, "spin_polarisation_of_current_percent": 20}, "ground_state": {"method": "r²SCAN", "program": "dft", "energy_above_hull_meV_per_atom": 13, "magnetic_order": "ferromagnetic", "kind_of_order_is_decided_in_this_method": false}, "notes_on_the_results": {"notes": ["The plasma frequency is 5.87 eV along a, 5.29 along b and 5.16 along c, with a root mean square of 5.45.", "The resistivity times λ is 7.05 × 10⁻¹⁶ Ω m² along a, 9.48 along b and 10.1 along c, with a harmonic mean of 8.67.", "The mean plasma frequency is 4.22 eV for the majority spin and 3.45 eV for the minority spin, which add in squares. In these sums the two spins have 0.15 and 1.14 states per eV and atom, with root-mean-square velocities of 8.47 and 2.48 × 10⁵ m/s. With one relaxation time, the current's spin polarisation is 20%, in favour of the majority spin.", "The remaining notes are on the crystal's structure and ground state.", "The magnetic order is undecided, since the lowest states are too close to rank with confidence. DFT often gives a metal weak moments that the real one lacks, so this one's may not be real."]}, "run_times": {"this_property": ["r²SCAN single point with band energies, 12 runs (5 atoms, 1,200 k-points, spin-polarised): from 14 s (bands at 320 k-points) to 34 s (bands at 577 k-points) on 16 vCPUs (AMD EPYC), summing to 3.9 min.", "BoltzTraP2, band interpolation and Boltzmann transport, 4 runs (5 atoms): from 37 s (21 bands, 420 irreducible k-points) to 1.8 min (23 bands, 2,886 irreducible k-points) on 4 vCPUs (AMD EPYC), summing to 4.0 min.", "Together these used 78 vCPU-minutes."]}}